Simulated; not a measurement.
{"formula": "OsSb2", "space_group": "Pnnm", "property": "the band gap in the modified Becke–Johnson potential, a semilocal stand-in for a hybrid", "method": {"name": "the mBJ potential, starting from the crystal as relaxed in r²SCAN", "program": "VASP 6.6.1", "run_in": "mBJ", "in_general": "Tran and Blaha's potential (2009) is made for gaps. It is self-consistent on the ground state's structure and magnetic order, without spin–orbit coupling. In our tests against measured gaps, it erred by 0.2 eV without bias for 29 common s–p semiconductors, where r²SCAN was 0.55 too low. mBJ averaged 0.7 too low for wide-gap insulators, 0.4 for empty d shells and 1.3 for copper(I). Open d shells can be far off. VASP gives the potential and its levels, and our own scripts find the band edges.", "caveats": ["The authors of mBJ fitted its two parameters to the measured band gaps of 23 solids, and this crystal may have been among them."]}, "values": {"band_gap_in_mBJ_in_eV": 0.55, "excess_of_the_least_direct_gap_over_the_band_gap_in_mBJ_in_eV": 0.44}, "structure": {"cell": {"a": 5.967, "b": 6.723, "c": 3.243}, "sites": [["Os", "2a", 0, 0, 0], ["Sb", "4g", 0.1819, 0.3589, 0]], "relaxed_in": "r²SCAN", "starting_structure": "a measured one from the Crystallography Open Database"}, "notes_on_the_results": {"notes": ["Band gap in mBJ, by VASP, on the structure that r²SCAN gave: 0.55 eV, indirect, from the zone-boundary point k = (0.5, 0.5, 0.5) to a point near k = (0, 0, 0.25). The least direct gap is 0.99 eV, at a point near k = (0, 0.23, 0.25). Here k is in the reciprocal axes of the conventional cell.", "The potential's strength c, which follows from the cell's mean of |∇ρ|/ρ, is 1.19. Becke and Johnson's own potential has c = 1.", "Band gap in r²SCAN itself, by our DFT code in the ground state: 0.50 eV, indirect, from the zone-boundary point k = (0.5, 0.5, 0.5) to a point near k = (0, 0, 0.25)."]}, "run_times": {"this_calculation": ["VASP, mBJ ground state and band-edge search (6 atoms, 144 k-points): 1.7 min on 16 vCPUs (AMD EPYC)."]}}